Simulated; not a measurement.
{"reaction": "[VO₂F(OH)]⁻ + H₂O + e⁻ ⇌ [VOF(OH)₃]²⁻", "what": "Reduction of V(V) with 1 × fluoride, at a net charge of −1, to V(IV), with no proton", "ligand": {"name": "fluoride", "as_a_neutral_molecule": "HF", "SMILES_without_its_movable_protons,_and_with_its_donors_numbered": "[F-:1]"}, "about": "An equilibrium in water at 25 °C and infinite dilution, of the sort that decides what wet etches, cleans and polishes dissolve and keep in solution. A complex here has one central atom, and is given in its lowest form found, with whatever number of bound waters that has. Ions and ligands are crossed to fill series, so many of these species would really precipitate, polymerise or react further, or form too slowly to be seen, and none of that is considered.", "series": ["Reduction of M(V) with 1 × fluoride, at a net charge of −1, to M(IV), with no proton", "Reduction of V(V) with 1 × L, at a net charge of −1, to V(IV), with no proton", "Reduction of V(V) with n × fluoride, at a net charge of −1, to V(IV), with no proton", "Reduction of V(V) with 1 × fluoride, at a net charge of q, to V(IV), with no proton"], "method": {"solvent": "There are two models of the water, both inside a continuum. The fuller one gives each solute 12 explicit outer waters, beyond any that are bound to its centre. The other has no outer waters. The continuum has no hydrogen bonds, and hydrates small or highly charged ions too weakly, so without outer waters a reaction that neutralises charge is often too favourable by many powers of ten.", "structures": "The learned potential OrbMol-v2, with a cheap continuum and corrections from DFT, searched the number of bound waters, the donors, the protons' places, the shape and the conformation. The lowest forms were then relaxed in B3LYP-D4 by PySCF, in C-PCM water with SMD's radii, with def2-SVP on H to F, def2-TZVP on heavier atoms (less the main groups' f functions), and diffuse functions on N, chalcogens and halogens. They were ranked by their free energy in ωB97M-V, the main method, less 8 kJ/mol for each bound water, which is our estimate of its gain from outer waters. The lowest was given outer waters, as were any close second and any likely form with one or two more bound waters, which may last only among outer ones. The lowest of those was then taken, by that method and the potential's vibrations, or by DFT's own where those were in doubt. It's used in every method. The model with no outer waters uses the form from which that cluster was begun, which needn't be its own lowest. Except under its clusters, a species is described below as it is with no outer waters.", "outer_waters": "The learned potential searched about 250 arrangements of the outer waters on that form, and B3LYP-D4 relaxed the whole of the likeliest cluster in which the solute keeps its protons and ligands. Its vibrations are from one-sided differences of DFT's forces, less the potential's estimate of their anharmonic error. A solute X has the chemical potential of X(H₂O)₁₂, less that of (H₂O)₁₂ at a twelfth of the liquid's concentration. One minimum so stands for the liquid's many arrangements. Bound waters may come off as it relaxes, which leaves more than 12 outer ones, and those further ones are subtracted at water's own chemical potential. The solute's conformation isn't searched again among the waters, so it may keep an inner hydrogen bond that they would really open. A free ligand, or an ion with only water's ligands, usually has the mean of two or three independent searches. Any CCSD(T) value with outer waters is ωB97M-V's, plus what CCSD(T) changes in the reaction without them, in which each proton is for this counted as H₃O⁺ less H₂O. There is none if a species has another form among the waters.", "free_energies": "All methods share the terms for nuclear motion: a rigid rotor with B3LYP-D4's unscaled harmonic vibrations, from differences of its forces, with Grimme's free-rotor entropy for modes under about 100 cm⁻¹. Small imaginary wavenumbers, which waters' nearly free turns often give, count as real. The terms include the spin's multiplicity and the symmetry number, which for a complex and its clusters is that of its donors on the nearest ideal polyhedron, halved if it's chiral and its ligand isn't. A linear complex has the whole molecule's, if that is larger. Other forms, conformers and orbital degeneracy aren't counted. Solutes are at 1 mol/L, and water is the pure liquid.", "stand_ins": "So it searched again, with a closed-shell element standing in for the centre, for the forms and outer waters of [VO₂F(OH)]⁻, and for the forms and outer waters of [VOF(OH)₃]²⁻. DFT relaxed both results with the real element, and the second was taken if it was clearly lower or a new form.", "energies": "Final energies are single points by PySCF, in the def2-TZVPD basis with density fitting, in SMD's continuum of water at 25 °C, with SMD18's radii for Br and I and at least 2 Å for each metal. Elements past Kr have def2's scalar-relativistic core potentials, and there is no other relativity, no spin–orbit coupling and no counterpoise correction. The second continuum is C-PCM, with 1.2 times the van der Waals radii (1.32 Å for H, and at least 2.4 Å for metals) and no surface tensions. The values in a vacuum are on the same structures. There most ions with two or more negative charges don't bind their last electrons, which only the basis holds in. Open shells are unrestricted. Several fillings of the centre's open shell were tried where its levels lie close.", "water": "With outer waters, a water molecule's chemical potential is the step from (H₂O)₁₂ to (H₂O)₁₃, by the means of about 16 searches of each. Without them, it's that of one molecule in the continuum, at 55.34 mol/L.", "protons": "With outer waters, the proton's chemical potential is calculated, as the step from (H₂O)₁₂ to H⁺(H₂O)₁₂. Without them it isn't calculated: its hydration free energy is −1112.5 kJ/mol, which Tissandier and colleagues derived from measurements (as given by Kelly, Cramer and Truhlar, J. Phys. Chem. B 111, 408).", "electrons": "The electron is at the standard hydrogen electrode, with H₂ gas at 1 bar calculated in the same method.", "properties": "Charges, spins and Wiberg's bond orders are of ωB97M-V's orbitals in SMD, in intrinsic atomic orbitals that are built on the free atoms' Hartree–Fock orbitals. The frontier levels are that calculation's too, where the lowest empty one is often a diffuse state, and the dipole is about the centre of mass.", "tests": "Of 464 species that were searched again with twice the starts, 13 came out over 14 kJ/mol lower with outer waters, which is 2.5 powers of ten in a constant, and 13 as much higher. The largest fall was 25 kJ/mol. Of 925 searches of outer waters on ions that had several, 1 ended over 25 kJ/mol above their middle one, or the lower of two. Such a stray is left out, but wouldn't be noticed in a complex with a ligand, which nearly always has only one. In 189 reactions with no outer waters, ωB97M-V/def2-QZVPPD was 2.9 kJ/mol from the main method on average (4.2% of their free energies' mean size). In 189 reactions with no outer waters, ωB97M-V by Psi4 was 0.9 kJ/mol from the main method on average (1.3% of their free energies' mean size).", "runs": "The runs below include those on rival forms, whose warnings needn't apply to the forms that are used."}, "results": [{"model": "with 12 outer waters", "equation": "[VO₂F(OH)]⁻ + H₂O + e⁻ ⇌ [VOF(OH)₃]²⁻", "known_error": "Against 76 potentials that were measured, or follow from measured constants, ωB97M-V's values with 12 outer waters were 0.20 V off on average (34% of their mean size), with a mean error of +0.12. The other methods' average misses were: PBE0-D3(BJ) 0.19, r²SCAN-D4 0.31, CCSD(T) 0.08 (on 12). Between like-charged cases that differ only in the ion or the ligand, the 104 changes were off by 35% of their measured mean size, and 96% of the 83 of 0.2 V or more had the right sign. Within one oxidation state, the 46 changes were off by 14% of their measured mean size, and 100% of the 35 of 0.2 V or more had the right sign. The check of ωB97M-V, whose marks were 0.3 V, 50% and 85%, was passed. For the 4 with this case's charges, the mean error was +0.44. Too few have this ion or this ligand to give an error for those.", "scatter": "Independent searches of one solute's outer waters scatter by about 6 kJ/mol, which here is a standard deviation of about 0.08 in the value.", "standard potential against the hydrogen electrode, in V": {"ωB97M-V": 0.26, "PBE0-D3(BJ)": 0.04, "r²SCAN-D4": -0.31}, "agreement": "The 3 methods differ in sign, and span 0.57, or 219% of ωB97M-V's value. They share the structures and the model of the water, whose errors aren't in that spread."}, {"model": "with no outer waters", "equation": "[VO₂F(OH)]⁻ + H₂O + e⁻ ⇌ [VOF(OH)₃]²⁻", "known_error": "Against 76 potentials that were measured, or follow from measured constants, ωB97M-V's values with no outer waters were 0.47 V off on average (83% of their mean size), with a mean error of +0.43. The other methods' average misses were: PBE0-D3(BJ) 0.36, r²SCAN-D4 0.27, LC-ωPBE-D3(BJ) 0.44, CCSD(T) 0.29 (on 12). Between like-charged cases that differ only in the ion or the ligand, the 104 changes were off by 29% of their measured mean size, and 99% of the 83 of 0.2 V or more had the right sign. Within one oxidation state, the 46 changes were off by 18% of their measured mean size, and 100% of the 35 of 0.2 V or more had the right sign. The check of ωB97M-V, whose marks were 0.3 V, 50% and 85%, was missed. For the 4 with this case's charges, the mean error was +0.18. Too few have this ion or this ligand to give an error for those.", "standard potential against the hydrogen electrode, in V": {"ωB97M-V": -0.22, "PBE0-D3(BJ)": -0.58, "r²SCAN-D4": -0.97, "LC-ωPBE-D3(BJ)": -0.45}, "agreement": "The 4 methods agree in sign, and span 0.75, or 341% of ωB97M-V's value. They share the structures and the model of the water, whose errors aren't in that spread.", "in_another_continuum": {"ωB97M-V in C-PCM": -0.48}}], "free_energy's_parts_kJ_per_mol, with H₂ as the reductant": {"ωB97M-V energy in a vacuum": 1761.8, "ωB97M-V SMD solvation": -635.9, "the protons' cited hydration": -1112.5, "B3LYP-D4 nuclear motion, with spin and symmetry": 8.0, "total with no outer waters": 21.3, "ωB97M-V change to the model with outer waters": -46.4, "total with 12 outer waters": -25.1}, "species": [{"species": "[VO₂F(OH)]⁻", "spin": "singlet", "coordination_number": 4, "shape": "tetrahedral", "bonds_to_the_centre": [{"donor": "F", "B3LYP-D4_lengths_Å": [1.808], "ωB97M-V_bond_orders": [0.6]}, {"donor": "O", "B3LYP-D4_lengths_Å": [1.623, 1.625], "ωB97M-V_bond_orders": [1.72, 1.71]}, {"donor": "OH", "B3LYP-D4_lengths_Å": [1.813], "ωB97M-V_bond_orders": [0.8]}], "ωB97M-V_charges_e": {"V": 1.47, "F": -0.59, "O, on average": -0.72, "OH": -0.44}, "most_positive_proton": {"on": "O", "ωB97M-V_charge_e": 0.41, "B3LYP-D4_bond_length_Å": 0.972}, "ωB97M-V_levels_eV": {"highest filled": -10.399, "lowest empty": 0.685}, "ωB97M-V_dipole_D": 3.96, "ωB97M-V_SMD_solvation_energy_kJ_per_mol": -263.3, "B3LYP-D4_zero_point_energy_kJ_per_mol": 55.7, "symmetry_number": 1, "searched": {"relaxations by the learned potential": 528, "constitutions ranked by DFT": 22, "forms that DFT began to relax": 12}, "B3LYP-D4_harmonic_wavenumbers_cm⁻¹": "188 232 254 274 318 352 614 662 718 943 986 3773", "B3LYP-D4_atoms_Å": "V 0.000 0.000 0.000; F -0.636 -1.188 1.205; O 0.546 1.312 0.783; O -1.336 0.440 -1.144; O 1.200 -0.682 -0.857; H -1.877 1.212 -0.908", "its_clusters_with_outer_waters": [{"hydrogen_bonds_given_to_the_outer_waters": 1, "hydrogen_bonds_taken_from_them": 5, "ωB97M-V_charge_on_them_e": -0.16, "B3LYP-D4_bonds_to_the_centre_Å": {"F": [1.797], "O": [1.629, 1.63], "OH": [1.794]}, "ωB97M-V_chemical_potential_less_that_with_no_outer_waters_kJ_per_mol": 7.6}], "the_first_cluster's_B3LYP-D4_atoms_Å": "V 0.000 0.000 0.000; F 0.033 -0.828 1.594; O 0.298 1.589 0.194; O -1.625 -0.204 -0.733; O 1.114 -0.660 -0.990; H -2.264 0.576 -0.763; O -1.297 -0.169 -5.094; H -1.891 0.191 -5.770; H -0.855 0.625 -4.688; O -1.107 3.161 -1.734; H -0.514 2.751 -1.073; H -1.978 2.755 -1.526; O 2.328 0.898 -2.897; H 1.956 0.298 -2.208; H 2.796 0.312 -3.511; O -4.805 -0.758 2.122; H -4.277 -1.312 1.486; H -5.733 -0.935 1.903; O -2.660 -1.315 -3.027; H -2.177 -0.977 -2.238; H -2.178 -0.947 -3.811; O -0.012 1.939 -3.982; H 0.836 1.585 -3.624; H -0.449 2.372 -3.210; O -4.145 -3.345 -1.924; H -3.646 -2.687 -2.462; H -5.078 -3.173 -2.121; O -4.886 0.268 -2.696; H -4.135 -0.356 -2.862; H -5.564 -0.268 -2.258; O -3.369 1.756 -0.962; H -3.767 1.843 -0.061; H -4.029 1.298 -1.537; O -3.217 -2.192 0.457; H -2.619 -1.520 0.062; H -3.626 -2.635 -0.321; O -4.150 1.824 1.634; H -4.425 0.893 1.849; H -4.864 2.395 1.956; O -1.524 2.742 2.144; H -2.418 2.384 1.959; H -0.945 2.351 1.461"}, {"species": "[VOF(OH)₃]²⁻", "spin": "doublet", "spins_tried": ["doublet"], "ωB97M-V_⟨S²⟩": 0.759, "coordination_number": 5, "shape": "distorted square pyramidal", "opposite_each_other": ["F and OH"], "bonds_to_the_centre": [{"donor": "F", "B3LYP-D4_lengths_Å": [1.948], "ωB97M-V_bond_orders": [0.42]}, {"donor": "O", "B3LYP-D4_lengths_Å": [1.64], "ωB97M-V_bond_orders": [1.72]}, {"donor": "OH", "B3LYP-D4_lengths_Å": [1.938, 1.941, 1.952], "ωB97M-V_bond_orders": [0.57, 0.56, 0.55]}], "ωB97M-V_charges_e": {"V": 1.43, "F": -0.72, "OH, on average": -0.63, "O": -0.81}, "ωB97M-V_spin_on_the_centre": 1.07, "most_positive_proton": {"on": "O", "ωB97M-V_charge_e": 0.365, "B3LYP-D4_bond_length_Å": 0.968}, "ωB97M-V_levels_eV": {"highest filled": -8.442, "lowest empty": 0.971}, "ωB97M-V_dipole_D": 2.43, "ωB97M-V_SMD_solvation_energy_kJ_per_mol": -930.1, "B3LYP-D4_zero_point_energy_kJ_per_mol": 114.8, "symmetry_number": 1, "searched": {"relaxations by the learned potential": 264, "constitutions ranked by DFT": 11, "forms that DFT began to relax": 12}, "B3LYP-D4_harmonic_wavenumbers_cm⁻¹": "89 210 231 244 262 284 296 327 399 402 415 476 527 528 720 729 752 919 3789 3796 3798", "B3LYP-D4_atoms_Å": "V 0.000 0.000 0.000; F 1.907 -0.398 0.011; O -0.033 -1.023 1.649; O 0.119 -0.366 -1.899; O -1.867 -0.536 -0.187; O -0.044 1.613 0.294; H 0.881 -1.133 1.953; H -0.767 -0.467 -2.277; H -2.249 -0.752 0.676", "its_clusters_with_outer_waters": [{"hydrogen_bonds_given_to_the_outer_waters": 3, "hydrogen_bonds_taken_from_them": 8, "ωB97M-V_charge_on_them_e": -0.56, "B3LYP-D4_bonds_to_the_centre_Å": {"F": [1.941], "O": [1.655], "OH": [1.914, 1.928, 1.945]}, "ωB97M-V_chemical_potential_less_that_with_no_outer_waters_kJ_per_mol": -36.9}], "the_first_cluster's_B3LYP-D4_atoms_Å": "V 0.000 0.000 0.000; F 1.924 0.037 -0.253; O 0.389 -0.759 1.714; O -0.047 -0.536 -1.869; O -1.702 -0.900 0.115; O -0.356 1.607 0.175; H 1.284 -0.497 2.004; H -0.918 -0.876 -2.147; H -2.044 -1.029 1.016; O -0.070 1.545 -3.584; H -0.371 1.164 -4.422; H -0.007 0.769 -2.959; O -1.200 0.352 3.592; H -1.532 1.165 3.149; H -0.593 -0.058 2.915; O 2.742 0.589 2.905; H 2.596 0.508 3.859; H 2.248 1.404 2.644; O -4.544 1.089 1.218; H -5.445 1.446 1.214; H -4.315 0.897 0.272; O -2.620 -1.227 -3.262; H -3.059 -0.605 -2.636; H -2.442 -0.696 -4.052; O 1.325 2.806 2.016; H 0.744 3.156 2.708; H 0.711 2.408 1.353; O -1.938 2.673 -1.826; H -1.385 2.414 -1.053; H -1.386 2.370 -2.582; O -3.411 -1.070 2.667; H -2.657 -0.606 3.100; H -3.897 -0.354 2.207; O 3.549 -1.707 -1.459; H 3.003 -1.067 -0.946; H 2.995 -1.854 -2.256; O -3.522 0.441 -1.222; H -3.050 1.265 -1.486; H -2.828 -0.077 -0.701; O 1.611 -1.855 -3.496; H 1.801 -1.244 -4.223; H 0.996 -1.347 -2.890; O -2.233 2.471 2.030; H -1.605 2.204 1.322; H -3.088 2.064 1.767"}], "run_times": ["a search by a learned potential (OrbMol-v2, with a cheap continuum), with single points by B3LYP-D4 in C-PCM water in PySCF, 2 runs (3 to 12 atoms): 18 to 62 s each on 8 vCPUs (AMD EPYC, Intel Xeon).", "relaxation of the likeliest forms by B3LYP-D4 in C-PCM water, in PySCF, 5 runs (3 to 9 atoms): 17 to 161 s each on 4 vCPUs (AMD EPYC, Intel Xeon).", "a search by a learned potential (OrbMol-v2, with a cheap continuum), with single points and forces by B3LYP-D4 in C-PCM water in PySCF, 2 runs (12 to 15 atoms): 151 to 245 s each on 8 vCPUs (AMD EPYC, Intel Xeon).", "a search by a learned potential (OrbMol-v2, with a cheap continuum and a closed-shell stand-in for the centre), with single points by B3LYP-D4 in C-PCM water in PySCF (12 atoms): 70 s on 8 vCPUs (AMD EPYC).", "a search by a learned potential (OrbMol-v2, with a cheap continuum and a closed-shell stand-in for the centre), with single points and forces by B3LYP-D4 in C-PCM water in PySCF, 2 runs (12 to 15 atoms): 162 to 203 s each on 8 vCPUs (AMD EPYC).", "vibrations by B3LYP-D4 in C-PCM water, in PySCF, 4 runs (2 to 9 atoms): 5 to 208 s each on 4 vCPUs (AMD EPYC).", "def2-TZVPD single points in PySCF, in four functionals in SMD water, and in ωB97M-V also in C-PCM and a vacuum, 7 runs (2 to 9 atoms): 5 to 298 s each on 4 vCPUs (AMD EPYC, Intel Xeon).", "a search for forms with more bound waters by a learned potential (OrbMol-v2, with a cheap continuum), with single points by B3LYP-D4 in C-PCM water in PySCF, 2 runs (12 atoms): 40 s each on 8 vCPUs (AMD EPYC).", "a search of outer waters by a learned potential (OrbMol-v2, with a cheap continuum), 3 runs (42 to 48 atoms): 627 to 1,231 s each on 32 vCPUs (AMD EPYC).", "relaxation with outer waters by B3LYP-D4 in C-PCM water, in PySCF, 6 runs (42 to 48 atoms): 495 to 6,368 s each on 16 vCPUs (AMD EPYC, Intel Xeon).", "a search of outer waters by a learned potential (OrbMol-v2, with a cheap continuum), with a closed-shell stand-in for the centre, 3 runs (42 to 48 atoms): 671 to 1,311 s each on 32 vCPUs (AMD EPYC, Intel Xeon).", "vibrations with outer waters by B3LYP-D4 in C-PCM water, in PySCF, 3 runs (42 to 45 atoms): 1,418 to 1,814 s each on 32 vCPUs (AMD EPYC, Intel Xeon).", "def2-TZVPD single points in PySCF, in three functionals in SMD water, 3 runs (42 to 48 atoms): 779 to 1,241 s each on 16 vCPUs (AMD EPYC).", "relaxation of the likeliest forms by B3LYP-D4 in C-PCM water, in PySCF, 2 runs (12 atoms): 332 to 427 s each on 8 vCPUs (AMD EPYC).", "relaxation by B3LYP-D4 in C-PCM water, in PySCF (2 atoms): 17 s on 4 vCPUs (AMD EPYC)."]}